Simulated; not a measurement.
{"formula": "MoTe2", "space_group": "R3m", "property": "point defect", "of": {"defect": "Te vacancy", "site": ["Te", "3a", 0, 0, 0.2494]}, "method": {"name": "HSE06 supercell at one k-point, with the atoms held where r²SCAN+rVV10 left them after a search in PBEsol, and corrected for its size", "program": "VASP 6.6.1, with our DFT code for the band gap and the permittivities, and pydefect 0.10.1 for the correction", "known_error": "Seven anion vacancies' levels were 0.5 eV from measured ones on average."}, "notes": ["Charges from +2 to −4 were calculated, in a supercell of 48 atoms whose images lie 10.8 Å apart. There, at one mean-value k-point, away from Γ, VASP relaxed 20 defect structures with PBEsol, and then, with r²SCAN+rVV10, the best at each charge that the defect held. A relaxation stops, often at its first step in the second functional, once it is predicted to gain under 4 meV more in the first or 8 meV in the second, and that gain is counted. One that runs out of steps may have up to 50 meV left. The size correction (after Kumagai and Oba) uses a static permittivity of 9 to 20 by axis. Of two sites it is on the one that is lowest at a charge of +2, by 0.05 eV in PBEsol. Its other charges were started only there, and on another site its levels may differ.", "The remaining notes are on the crystal's structure and ground state.", "Without spin–orbit coupling, a narrow gap in r²SCAN+rVV10 of a compound of Sb, Te, Hg or Tl can be too wide as well as too narrow."], "caution": "Some of these results are doubtful; see the notes after them.", "values": {"host_band_gap_eV": 1.25, "stable_charges": null, "transition_levels": [{"charges": "0/-1", "above_valence_band_eV": null, "below_conduction_band_eV": null}]}, "structure": {"cell": {"a": 3.546, "c": 21.336}, "sites": [["Mo", "3a", 0, 0, 0], ["Te", "3a", 0, 0, 0.2494], ["Te", "3a", 0, 0, 0.4174]], "relaxed_in": "r²SCAN+rVV10", "starting_structure": "a calculated one from the Alexandria database"}, "ground_state": {"method": "r²SCAN+rVV10", "program": "our DFT code", "energy_above_hull_meV_per_atom": 0, "magnetic_order": "none"}, "notes_on_the_results": {"notes": ["VASP then ran HSE06 on five of the defect's structures and on the perfect cell, with the atoms held. Those are the states that were stable in r²SCAN or might become so, and the hybrid hasn't tested any other charge. The valence-band top is the perfect cell's highest level, moved by r²SCAN's step from its k-point to the true top, and the gap of 1.2 eV is HSE06's by our DFT code. These values leave out spin–orbit coupling, which narrows the ground state's gap by 0.02 eV.", "As the Fermi level rises through the gap, the defect's charge seems to go from 0 to −1. (0/−1) isn't settled, and came out 0.60 eV above the valence-band top and 0.64 eV below the conduction-band bottom. No positive state was found to be stable in the gap (though the crossing (+1/0) lies only 0.03 eV inside the valence band).", "Counting from the valence-band top, the study from r²SCAN+rVV10's energies, in the same gap, has (0/−1) at 0.82 eV.", "At a charge of 0, its 3 nearest Mo (at first 2.72 Å away) move about 0.05 Å inwards. At a charge of −1, with one unpaired electron and 70% of the atoms' spin on three Mo, its 3 nearest Mo (at first 2.72 Å away) move by under 0.05 Å on average.", "At a charge of −1 the host's own atoms have taken moments in the hybrid, which the runs without spin lack. That can make it far too stable, so these levels and energies can't be trusted."]}, "run_times": {"this_property": ["Our DFT code, r²SCAN single point, 2 runs (3 atoms): 6 s (196 k-points) and 7 s (578 k-points) on 4 vCPUs (AMD EPYC).", "Our DFT code, r²SCAN single point with band energies, 3 runs (3 atoms): from 7 s (196 k-points, bands at 95 k-points) to 7 s (256 k-points, bands at 4 k-points) on 4 vCPUs (AMD EPYC), summing to 21 s.", "Our DFT code, HSE06 single point with band energies (3 atoms, 256 k-points, bands at 4 k-points): 49 s on 16 vCPUs (AMD EPYC).", "Our DFT code, r²SCAN DFPT Γ-point phonons, permittivity and Born charges with their ground state (3 atoms, 338 k-points, further k-points of its own for the field's response): 42 s on 4 vCPUs (AMD EPYC).", "pydefect, finite-size charge corrections, 27 runs: 2 to 4 s each on 4 vCPUs (AMD EPYC), summing to 66 s.", "Its runs, timed or not, include those on the perfect crystal, and the semilocal search for the defect's structures."]}}